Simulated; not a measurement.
{"series": "Ions by the loss of Br from CHBr2X, in the gas", "what_changes": "the ligand X", "about": "These values are gathered from the members' own records, and the series may have further members that aren't given here. A pair of members is compared in the methods that have both. The methods disagree on it if two put it in opposite orders, each by more than any stated margin, and it's otherwise too close to tell if one is within that margin. Signs are counted likewise. A percentage is null where the mean size is within the margin. Agreement between methods doesn't show that they're right.", "quantities": [{"quantity": "the threshold at 0 K of dissociative attachment, with the electron on what is lost, in eV", "methods_and_checks": ["A threshold is the least energy that an electron has to bring for the parts at rest, with no barrier or resonance calculated, and a negative one means that the step gives out energy. Single points in PySCF, in a triple-zeta basis with diffuse functions (quadruple zeta for CCSD(T)), on ωB97X-D3(BJ) structures, with a shared spin–orbit shift and, unless the value is vertical, zero-point energy. A member may never have been made. Each ion has the lowest form that any start reached. Other isomers weren't searched for, and may lie lower. Thresholds of attachment aren't checked against measurements."], "members": [{"member": "e⁻ + CHFBr2 → CHFBr + Br⁻ (X = F)", "ωB97M-V": -0.51, "PBE0-D3(BJ)": -0.55, "r²SCAN-D4": -0.67, "B2GP-PLYP-D3(BJ)": -0.55, "CCSD(T)": -0.52}, {"member": "e⁻ + CHClBr2 → CHClBr + Br⁻ (X = Cl)", "ωB97M-V": -0.77, "PBE0-D3(BJ)": -0.81, "r²SCAN-D4": -0.95, "B2GP-PLYP-D3(BJ)": -0.76, "CCSD(T)": -0.75}], "agreement": {"margin": 0.05, "all methods": {"on_each_member's_sign": {"agree": 2, "disagree": 0}, "on_each_pair's_order": {"agree": 1, "disagree": 0}}, "PBE0-D3(BJ) against ωB97M-V": {"on_each_member's_sign": {"agree": 2, "disagree": 0}, "on_each_pair's_order": {"agree": 1, "disagree": 0}, "mean_difference": -0.04, "mean_absolute_difference_as_percent_of_the_mean_size": 6.3, "mean_absolute_difference_in_changes_between_members_as_percent_of_their_mean_size": 0.0}, "r²SCAN-D4 against ωB97M-V": {"on_each_member's_sign": {"agree": 2, "disagree": 0}, "on_each_pair's_order": {"agree": 1, "disagree": 0}, "mean_difference": -0.17, "mean_absolute_difference_as_percent_of_the_mean_size": 26.6, "mean_absolute_difference_in_changes_between_members_as_percent_of_their_mean_size": 7.7}, "B2GP-PLYP-D3(BJ) against ωB97M-V": {"on_each_member's_sign": {"agree": 2, "disagree": 0}, "on_each_pair's_order": {"agree": 1, "disagree": 0}, "mean_difference": -0.015, "mean_absolute_difference_as_percent_of_the_mean_size": 3.9, "mean_absolute_difference_in_changes_between_members_as_percent_of_their_mean_size": 19.2}, "CCSD(T) against ωB97M-V": {"on_each_member's_sign": {"agree": 2, "disagree": 0}, "on_each_pair's_order": {"agree": 1, "disagree": 0}, "mean_difference": 0.005, "mean_absolute_difference_as_percent_of_the_mean_size": 2.3, "mean_absolute_difference_in_changes_between_members_as_percent_of_their_mean_size": 11.5}}}, {"quantity": "the threshold at 0 K of dissociative ionisation, in eV", "methods_and_checks": ["A threshold is the least energy that an electron has to bring for the parts at rest, with no barrier or resonance calculated, and a negative one means that the step gives out energy. Single points in PySCF, in a triple-zeta basis with diffuse functions (quadruple zeta for CCSD(T)), on ωB97X-D3(BJ) structures, with a shared spin–orbit shift and, unless the value is vertical, zero-point energy. A member may never have been made. Each ion has the lowest form that any start reached. Other isomers weren't searched for, and may lie lower. The check that follows covers only the members that are marked as within it. On 16 measured thresholds of dissociative ionisation (of halomethanes, three hydrides and three carbonyls), ωB97M-V is off by a mean of 0.25 eV (2.1%), which passes the limit of 3% that was set beforehand, as do its trends."], "members": [{"member": "e⁻ + CHFBr2 → CHFBr⁺ + Br + 2 e⁻ (X = F)", "note": "It's within the check.", "ωB97M-V": 10.96, "PBE0-D3(BJ)": 11.09, "r²SCAN-D4": 11.06, "B2GP-PLYP-D3(BJ)": 10.98, "CCSD(T)": 11.04}, {"member": "e⁻ + CHClBr2 → CHClBr⁺ + Br + 2 e⁻ (X = Cl)", "note": "It's within the check.", "ωB97M-V": 10.58, "PBE0-D3(BJ)": 10.67, "r²SCAN-D4": 10.6, "B2GP-PLYP-D3(BJ)": 10.59, "CCSD(T)": 10.67}], "agreement": {"margin": 0.05, "all methods": {"on_each_member's_sign": {"agree": 2, "disagree": 0}, "on_each_pair's_order": {"agree": 1, "disagree": 0}}, "PBE0-D3(BJ) against ωB97M-V": {"on_each_member's_sign": {"agree": 2, "disagree": 0}, "on_each_pair's_order": {"agree": 1, "disagree": 0}, "mean_difference": 0.11, "mean_absolute_difference_as_percent_of_the_mean_size": 1.0, "mean_absolute_difference_in_changes_between_members_as_percent_of_their_mean_size": 10.5}, "r²SCAN-D4 against ωB97M-V": {"on_each_member's_sign": {"agree": 2, "disagree": 0}, "on_each_pair's_order": {"agree": 1, "disagree": 0}, "mean_difference": 0.06, "mean_absolute_difference_as_percent_of_the_mean_size": 0.6, "mean_absolute_difference_in_changes_between_members_as_percent_of_their_mean_size": 21.1}, "B2GP-PLYP-D3(BJ) against ωB97M-V": {"on_each_member's_sign": {"agree": 2, "disagree": 0}, "on_each_pair's_order": {"agree": 1, "disagree": 0}, "mean_difference": 0.015, "mean_absolute_difference_as_percent_of_the_mean_size": 0.1, "mean_absolute_difference_in_changes_between_members_as_percent_of_their_mean_size": 2.6}, "CCSD(T) against ωB97M-V": {"on_each_member's_sign": {"agree": 2, "disagree": 0}, "on_each_pair's_order": {"agree": 1, "disagree": 0}, "mean_difference": 0.085, "mean_absolute_difference_as_percent_of_the_mean_size": 0.8, "mean_absolute_difference_in_changes_between_members_as_percent_of_their_mean_size": 2.6}}}, {"quantity": "the threshold at 0 K of dissociative attachment, with the electron on what remains, in eV", "methods_and_checks": ["A threshold is the least energy that an electron has to bring for the parts at rest, with no barrier or resonance calculated, and a negative one means that the step gives out energy. Single points in PySCF, in a triple-zeta basis with diffuse functions (quadruple zeta for CCSD(T)), on ωB97X-D3(BJ) structures, with a shared spin–orbit shift and, unless the value is vertical, zero-point energy. A member may never have been made. Each ion has the lowest form that any start reached. Other isomers weren't searched for, and may lie lower. Thresholds of attachment aren't checked against measurements."], "members": [{"member": "e⁻ + CHFBr2 → CHFBr⁻ + Br (X = F)", "ωB97M-V": 1.33, "PBE0-D3(BJ)": 1.54, "r²SCAN-D4": 1.47, "B2GP-PLYP-D3(BJ)": 1.41, "CCSD(T)": 1.35}, {"member": "e⁻ + CHClBr2 → CHClBr⁻ + Br (X = Cl)", "ωB97M-V": 0.93, "PBE0-D3(BJ)": 1.1, "r²SCAN-D4": 1.0, "B2GP-PLYP-D3(BJ)": 1.01, "CCSD(T)": 0.94}], "agreement": {"margin": 0.05, "all methods": {"on_each_member's_sign": {"agree": 2, "disagree": 0}, "on_each_pair's_order": {"agree": 1, "disagree": 0}}, "PBE0-D3(BJ) against ωB97M-V": {"on_each_member's_sign": {"agree": 2, "disagree": 0}, "on_each_pair's_order": {"agree": 1, "disagree": 0}, "mean_difference": 0.19, "mean_absolute_difference_as_percent_of_the_mean_size": 16.8, "mean_absolute_difference_in_changes_between_members_as_percent_of_their_mean_size": 10.0}, "r²SCAN-D4 against ωB97M-V": {"on_each_member's_sign": {"agree": 2, "disagree": 0}, "on_each_pair's_order": {"agree": 1, "disagree": 0}, "mean_difference": 0.105, "mean_absolute_difference_as_percent_of_the_mean_size": 9.3, "mean_absolute_difference_in_changes_between_members_as_percent_of_their_mean_size": 17.5}, "B2GP-PLYP-D3(BJ) against ωB97M-V": {"on_each_member's_sign": {"agree": 2, "disagree": 0}, "on_each_pair's_order": {"agree": 1, "disagree": 0}, "mean_difference": 0.08, "mean_absolute_difference_as_percent_of_the_mean_size": 7.1, "mean_absolute_difference_in_changes_between_members_as_percent_of_their_mean_size": 0.0}, "CCSD(T) against ωB97M-V": {"on_each_member's_sign": {"agree": 2, "disagree": 0}, "on_each_pair's_order": {"agree": 1, "disagree": 0}, "mean_difference": 0.015, "mean_absolute_difference_as_percent_of_the_mean_size": 1.3, "mean_absolute_difference_in_changes_between_members_as_percent_of_their_mean_size": 2.5}}}]}